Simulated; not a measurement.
{"formula": "CoTi(PO4)2", "space_group": "P-1", "property": "dielectric response", "method": {"name": "r²SCAN+U (U = 2.3 eV on Co and 1.4 eV on Ti) finite displacements for the vibrations and the Born charges, by forces and Berry phases, and HSE06 perturbation theory for the electronic permittivity, at 0 K, in its magnetic order", "program": "dft", "known_error": "In our tests of this method on magnetic insulators in which HSE06 gave a value, most of them with a U, the electronic permittivity was typically 5% from the measured one (12 crystals, whose mean errors reached 10%), and the static one typically 7% (15, many measured at room temperature, whose mean errors reached 21%)."}, "notes": ["Perturbation theory here doesn't take r²SCAN with spin, so the electronic permittivity is HSE06's, on the same structure.", "The indices and the reflectance, at normal incidence, hold well below the gap and above the vibrations, and the polarisability is by Clausius and Mossotti's relation. A single permittivity is a mean over directions, and the single index and the reflectance follow from the mean electronic permittivity. The principal indices are listed lowest first, and the birefringence is their spread.", "Tensors have x along a and y in the plane of a and b, and a Born tensor is that of the atom at its site's listed position, with a row for each direction of the field. An element's sites are numbered in the structure's order.", "The listed frequencies are harmonic, at Γ and transverse, with each degenerate set given once. Stability away from Γ wasn't calculated.", "The remaining notes are on the crystal's structure and ground state.", "In our tests on oxides, the gap in r²SCAN with a U missed measured ones by 0.5 eV on average, and was about as often too wide as too narrow.", "r²SCAN+U can choose the wrong magnetic order, or give one to a crystal that really has none.", "With a U, an order of the d orbitals can distort a crystal far more than it really does."], "structure": {"cell": {"a": 4.857, "b": 5.846, "c": 9.832, "alpha": 90.08, "beta": 90.81, "gamma": 90.38}, "sites": [["Co", "2i", 0.0504, 0.2489, 0.2732], ["Ti", "2i", 0.4535, 0.2497, 0.7739], ["P", "2i", 0.1275, 0.7496, 0.4057], ["P", "2i", 0.4243, 0.7503, 0.9061], ["O", "2i", 0.1622, 0.7469, 0.5564], ["O", "2i", 0.1769, 0.2474, 0.6373], ["O", "2i", 0.2689, 0.2453, 0.1063], ["O", "2i", 0.2782, 0.5499, 0.3312], ["O", "2i", 0.2798, 0.9581, 0.8352], ["O", "2i", 0.2833, 0.9498, 0.3333], ["O", "2i", 0.2841, 0.5423, 0.8315], ["O", "2i", 0.3471, 0.7465, 0.0578]], "relaxed_in": "r²SCAN+U (U = 2.3 eV on Co and 1.4 eV on Ti)", "starting_structure": "a calculated one from the Materials Project"}, "values": {"static_permittivity": 9.84, "electronic_permittivity": 3.39, "ionic_permittivity": 6.46, "refractive_index": 1.84, "principal_refractive_indices": [1.824, 1.832, 1.866], "birefringence": 0.042, "reflectance_below_the_gap": 0.088, "electronic_polarisability_Å3_per_formula_unit": 14.8, "static_permittivity_tensor": [[8.33, 0.07, 0.85], [0.07, 13.1, -0.59], [0.85, -0.59, 8.06]], "electronic_permittivity_tensor": [[3.34, 0, 0.04], [0, 3.36, 0], [0.04, 0, 3.47]], "born_charges_e": [{"site": "Co", "mean": 2.5, "tensor": [[2.47, 0.07, -0.08], [0.06, 2.55, 0.01], [-0.37, -0.05, 2.47]]}, {"site": "Ti", "mean": 4.88, "tensor": [[4.61, 0.01, 0.39], [0.01, 5.05, -0.03], [0.67, 0.02, 4.97]]}, {"site": "P1", "mean": 3.93, "tensor": [[4.84, 0, -0.45], [-0.01, 2.39, -0.01], [0.43, -0.03, 4.57]]}, {"site": "P2", "mean": 4.13, "tensor": [[2.92, -0.03, 0.34], [-0.04, 4.68, 0.05], [-0.26, -0.02, 4.8]]}, {"site": "O1", "mean": -1.8, "tensor": [[-1.27, -0.01, 0.25], [-0.02, -1.0, 0], [0.19, 0.01, -3.15]]}, {"site": "O2", "mean": -2.21, "tensor": [[-3.65, 0, -1.58], [0.01, -0.92, 0], [-1.5, 0, -2.06]]}, {"site": "O3", "mean": -1.55, "tensor": [[-1.97, 0, 0.45], [0, -1.21, 0.01], [0.64, 0.01, -1.48]]}, {"site": "O4", "mean": -1.83, "tensor": [[-2.05, -0.17, 0.81], [-0.42, -1.88, -0.1], [0.58, 0, -1.57]]}, {"site": "O5", "mean": -2.08, "tensor": [[-1.43, -0.23, -0.33], [-0.22, -3.32, 0.85], [-0.25, 0.74, -1.48]]}, {"site": "O6", "mean": -1.82, "tensor": [[-2.08, 0.14, 0.83], [0.4, -1.83, 0.09], [0.59, -0.01, -1.56]]}, {"site": "O7", "mean": -2.07, "tensor": [[-1.38, 0.23, -0.29], [0.24, -3.31, -0.87], [-0.31, -0.68, -1.51]]}, {"site": "O8", "mean": -2.07, "tensor": [[-1.01, 0, -0.35], [0, -1.19, 0], [-0.41, 0.01, -4.01]]}], "infrared_active_frequencies_cm-1": [128, 154, 158, 169, 202, 210, 244, 277, 293, 303, 312, 314, 323, 377, 386, 410, 442, 508, 515, 523, 541, 577, 608, 633, 664, 894, 926, 948, 956, 989, 1069, 1148, 1262], "permittivity_that_each_adds": [0.8, 0.11, 0.47, 1.01, 0.05, 0.02, 0.11, 0.02, 0.04, 0.07, 0.18, 0.24, 0.48, 0.04, 0.41, 0.68, 0.12, 0.14, 0.02, 0.15, 0.17, 0.01, 0.04, 0.14, 0.09, 0.26, 0.03, 0.05, 0.04, 0.29, 0.13, 0.06, 0.03], "other_optical_frequencies_cm-1": [71, 92, 131, 138, 151, 172, 184, 198, 210, 221, 242, 264, 299, 310, 335, 347, 364, 374, 414, 414, 474, 500, 565, 574, 579, 610, 641, 685, 903, 933, 943, 963, 980, 1029, 1144, 1190], "highest_polar_longitudinal_frequency_cm-1": 1300}, "ground_state": {"method": "r²SCAN+U", "program": "dft", "energy_above_hull_meV_per_atom": 34, "magnetic_order": "antiferromagnetic"}, "notes_on_the_results": {"notes": ["Of the 6.46 that the ions add to the mean permittivity, 1.01 comes from the vibration at 169 cm⁻¹ (kinetic energy 53% O, 24% Co and 17% P), 0.80 from that at 128 cm⁻¹ (57% Co, 25% O and 12% P) and 0.68 from that at 410 cm⁻¹ (54% Ti and 44% O). The polar vibrations' mean frequency, weighted by what each adds and taken over inverse squares, is 221 cm⁻¹.", "The lowest optical vibration's kinetic energy is 45% O, 20% Co, 19% P and 17% Ti, and the highest one's 59% O and 40% P.", "The structure's symmetry forbids piezoelectricity.", "A comparison in PBEsol, with a U of 3.32 eV on Co, on the crystal relaxed again, gave no result. One of its runs stopped before its end. That relaxation, and any run in PBEsol with phonons or Berry phases, count in this record's times, but not in its values.", "The remaining notes are on the crystal's structure and ground state.", "The crystal's structure is within 0.1 Å of space group P2_1/m.", "The crystal's relaxation began in space group P2_1/m with 24 atoms in the primitive cell, and didn't keep that symmetry."]}, "run_times": {"this_property": ["r²SCAN+U finite-difference Γ-point phonons with their ground state (48 atoms, 32 k-points, spin-polarised): 2.4 h on 16 vCPUs (Intel Xeon).", "r²SCAN+U single point with Berry-phase polarisation, 73 runs (48 atoms, 48 k-points, spin-polarised): 45 s to 4.0 min each on 16 vCPUs, summing to 2.9 h.", "HSE06 single point (48 atoms, 8 k-points, spin-polarised): 35 min on 16 vCPUs (Intel Xeon).", "HSE06 DFPT permittivity and Born charges with their ground state (48 atoms, 8 k-points, further k-points of its own for the field's response, spin-polarised): 10 min on 32 vCPUs (AMD EPYC).", "PBEsol+U single point, 3 runs (48 atoms, spin-polarised): from 12 s (18 k-points) to 35 s (72 k-points) on 16 vCPUs (AMD EPYC), summing to 63 s.", "PBEsol+U search for the lowest filling of the orbitals (48 atoms, 8 k-points, spin-polarised, light settings): 4.5 min on 16 vCPUs (AMD EPYC).", "PBEsol+U relaxation (48 atoms, 18 k-points, spin-polarised, 6 steps): 23 s on 16 vCPUs (AMD EPYC).", "PBEsol+U single point with band energies, 2 runs (48 atoms, 72 k-points, spin-polarised): 58 s (bands at 52 k-points) and 85 s (bands at 90 k-points) on 16 vCPUs (AMD EPYC).", "PBEsol+U DFPT Γ-point phonons, permittivity and Born charges with their ground state, unfinished (48 atoms, 32 k-points, spin-polarised): 15 h on 16 vCPUs (Intel Xeon).", "Together these used 342 vCPU-hours."]}}